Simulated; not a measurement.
{"material": "Os(0001) on Ti-ended PbTiO₃(100) (tetragonal perovskite structure)", "family": "metal films on oxides and halides", "design": {"metal": "Os(0001)", "substrate": "PbTiO3(100):Ti"}, "interface": "Os(0001) on Ti-ended PbTiO₃(100) (tetragonal perovskite structure)", "metal_structure": "hcp", "model": "A clean film on a clean face, at 0 K. It is strained to a common cell with at least six of its atoms to a layer, and never to a smaller one or a multiple of that, even where the two lattices match, so it usually meets the face at many different sites. The work of adhesion is the work to part them, or twice the metal's surface energy if that is less. The contact angle follows from it by the Young–Dupré equation.", "method": "r²SCAN+rVV10 with PAW at 450 eV, in the DFT code. The learned potential PET-MAD searched for the face's reconstruction and the film's placing, and DFT relaxed the lowest that it found, with the ceramic's lower half held and the film's outer layers rigid. There is no dipole correction. Each material's crystal and surface energy, and an insulator's band edges, were calculated once beforehand, and aren't among this design's timed runs.", "check_against_measurements": {"summary": "The work of adhesion was compared with published wetting, mostly read at second hand (Harding 1970, Ogino 1973, Li 1992, Gladkikh 2015, and others). Nearly all is of liquid drops, whose works were divided by 0.78, the median ratio of the liquids' measured tensions to the calculated surface energies. On 46 pairs, changes were 0.73 J/m² off, against 0.84 for predicting none, but changes of substrate alone were no better than predicting none, and Fe, Co and Ni on silica came out about 1 J/m² too low. So the least change is supported only for a change of metal. A single contact angle, fitted to all pairs, does better, at 0.60. Pairs that reacted in the laboratory were left out, though some are allowed here, such as Ti on MgO. The angle was not scored, and the height and the barrier are unchecked. Three pairs that were found later, on Y₂O₃ and BaTiO₃, were missed by 0.4 to 0.6 J/m², and leave those figures nearly as they are. Only 16 of the listed crystals were compared, so the rest are unchecked, as are films of Sb, Bi and compounds.", "properties": {"work of adhesion": {"bar": "missed, with an error in a change of 0.73 J/m² where at most 0.45 was allowed, and 73% of signs right where 80% were needed", "least_change_taken_as_resolved": "0.8 J/m²"}}, "failed": {"a work of adhesion's change between two substrates": "an error in a change of 0.68 J/m², against a bar of 0.45 and 0.60 for predicting no change"}}, "warnings": ["This face's ending names its highest atoms, or an ionic crystal's highest cation, which needn't make up its whole outer plane.", "A barrier below about 1 eV may be no barrier at all, since r²SCAN's Fermi level stops near its own conduction edge, which lies up to 0.8 eV below HSE06's.", "There is no Hubbard U, and no spin unless the metal is a magnet, so electrons that pass to the oxide's cations are poorly described.", "There is no spin–orbit coupling, which weakens the bonds of metallic bismuth, and lowers the conduction edge of a compound of lead or bismuth."], "work_of_adhesion_J_per_m2": 1.92, "work_to_part_J_per_m2": 1.92, "work_to_part_before_sides_relax_J_per_m2": 2.75, "work_to_part_by_PET_MAD_J_per_m2": 1.36, "given_back_as_sides_relax_J_per_m2": {"film": 0.19, "ceramic": 0.63}, "contact_angle_degrees": 118, "metal_surface_energy_J_per_m2": 3.64, "ceramic_surface_energy_mean_of_both_faces_J_per_m2": 1.07, "first_layer_above_highest_ceramic_atom_angstrom": 2.1, "first_layer_to_nearest_ceramic_atom": {"Os–Ti": {"least_angstrom": 2.48, "mean_angstrom": 2.78, "film_atoms": 10, "film_atoms_near_the_least": 7, "near_means_within_angstrom": 0.35}, "Os–O": {"least_angstrom": 2.12, "mean_angstrom": 2.34, "film_atoms": 10, "film_atoms_near_the_least": 8, "near_means_within_angstrom": 0.35}, "Os–Pb": {"least_angstrom": 4.18, "mean_angstrom": 4.44, "film_atoms": 10, "film_atoms_near_the_least": 8, "near_means_within_angstrom": 0.35}}, "in_the_top_angstrom_of_a_cell_of_the_bare_face": "2 O and 1 Ti", "area_angstrom2": 65.3, "film_principal_strains": [0.0531, -0.0392], "angle_as_laid_between_film_shortest_in_plane_bond_and_face_shortest_repeat_degrees": 8.8, "k_mesh": [5, 2, 1], "electron_barrier_with_HSE06_edges_eV": 0.62, "ceramic_HSE06_gap_on_its_mesh_eV": 2.93, "barrier_range_over_the_middle_atoms_eV": 0.23, "barrier_definition": "The bulk's HSE06 conduction edge, lined up on the electrostatic potential at the slab's middle atoms, less the slab's r²SCAN+rVV10 Fermi level. The range is the span of those atoms' line-ups. That span is between single sites of a thin, relaxed slab, and isn't the mean's error. In 173 test designs the innermost atoms alone moved the mean by at most about 0.25 eV.", "bulk_HSE06_and_r2SCAN_edges_seconds_on_16_CPUs": 9, "crystals": ["PbTiO₃ is indexed in P4mm, with a = 3.874 Å, c = 4.215 Å, as DFT relaxed it. It started from the Crystallography Open Database's entry 2107521, which PET-MAD relaxed first."], "structure_relaxed_by_PET_MAD": {"cell_angstrom": [[3.874, 4.215, 0.0], [-7.749, 8.43, 0.0], [0.0, 0.0, 29.387]], "elements": ["Ti", "Ti", "Ti", "Ti", "O", "O", "O", "O", "O", "O", "O", "O", "Pb", "Pb", "Pb", "Pb", "O", "O", "O", "O", "Ti", "Ti", "Ti", "Ti", "O", "O", "O", "O", "O", "O", "O", "O", "Pb", "Pb", "Pb", "Pb", "O", "O", "O", "O", "Ti", "Ti", "Ti", "Ti", "O", "O", "O", "O", "O", "O", "O", "O", "Pb", "Pb", "Pb", "Pb", "O", "O", "O", "O", "Os", "Os", "Os", "Os", "Os", "Os", "Os", "Os", "Os", "Os", "Os", "Os", "Os", "Os", "Os", "Os", "Os", "Os", "Os", "Os", "Os", "Os", "Os", "Os", "Os", "Os", "Os", "Os", "Os", "Os", "Os", "Os", "Os", "Os", "Os", "Os", "Os", "Os", "Os", "Os"], "positions_angstrom": [[-1.993, 2.518, 15.132], [-1.911, 6.402, 15.171], [-5.788, 6.194, 15.224], [1.885, 2.505, 15.168], [2.41, 4.97, 15.313], [-2.222, 4.49, 15.24], [-1.665, 8.576, 15.26], [-6.168, 9.163, 15.333], [-0.007, 6.266, 15.226], [-3.86, 6.683, 15.307], [-3.874, 10.991, 15.28], [0.09, 3.155, 15.268], [-3.904, 4.248, 13.063], [-3.922, 8.328, 13.21], [0.101, 0.09, 13.486], [0.029, 4.325, 13.117], [-1.926, 2.648, 13.185], [-1.966, 6.75, 13.22], [-5.765, 6.808, 13.316], [1.913, 2.722, 13.233], [-1.899, 2.253, 11.239], [-1.946, 6.468, 11.24], [-5.861, 6.496, 11.266], [1.968, 2.291, 11.279], [1.939, 4.708, 11.248], [-1.988, 4.699, 11.249], [-1.94, 8.934, 11.325], [-5.751, 8.948, 11.351], [-0.016, 6.825, 11.278], [-3.886, 6.869, 11.316], [-3.852, 11.043, 11.29], [0.012, 2.636, 11.263], [-0.0, 8.407, 9.332], [-3.874, 8.407, 9.332], [-3.874, 12.622, 9.332], [-0.0, 4.192, 9.332], [-1.937, 2.609, 9.332], [-1.937, 6.824, 9.332], [-5.812, 6.824, 9.332], [1.937, 2.609, 9.332], [-1.937, 2.232, 7.343], [-1.937, 6.447, 7.343], [-5.812, 6.447, 7.343], [1.937, 2.232, 7.343], [1.939, 4.669, 7.339], [-1.935, 4.669, 7.339], [-1.935, 8.884, 7.339], [-5.81, 8.884, 7.339], [0.0, 6.845, 7.377], [-3.874, 6.845, 7.377], [-3.874, 11.06, 7.377], [0.0, 2.63, 7.377], [-0.003, 8.214, 5.5], [-3.878, 8.214, 5.5], [-3.878, 12.429, 5.5], [-0.003, 3.999, 5.5], [-1.937, 2.619, 5.501], [-1.937, 6.834, 5.501], [-5.811, 6.834, 5.501], [1.937, 2.619, 5.501], [0.607, 10.632, 17.388], [-1.252, 8.494, 17.396], [-3.842, 8.944, 17.577], [-1.928, 11.064, 17.623], [-4.578, 11.419, 17.427], [-7.434, 11.824, 17.352], [-2.63, 13.537, 17.444], [-5.362, 13.902, 17.391], [-8.007, 14.454, 17.367], [-6.14, 16.66, 17.347], [-1.573, 6.953, 19.502], [0.338, 9.072, 19.512], [-2.351, 9.478, 19.602], [-0.378, 11.634, 19.634], [-3.158, 12.062, 19.632], [-5.878, 12.437, 19.515], [-5.069, 9.95, 19.57], [-3.896, 14.574, 19.501], [-6.56, 15.022, 19.492], [-8.543, 12.892, 19.49], [0.767, 10.627, 21.731], [-1.17, 8.519, 21.731], [-3.882, 8.941, 21.731], [-1.945, 11.048, 21.731], [-4.657, 11.47, 21.731], [-7.369, 11.891, 21.731], [-2.72, 13.577, 21.731], [-5.432, 13.999, 21.731], [-8.144, 14.42, 21.731], [-6.207, 16.528, 21.731], [-1.558, 6.974, 23.887], [0.38, 9.081, 23.887], [-2.332, 9.503, 23.887], [-0.395, 11.61, 23.887], [-3.107, 12.032, 23.887], [-5.819, 12.453, 23.887], [-5.044, 9.924, 23.887], [-3.882, 14.561, 23.887], [-6.594, 14.982, 23.887], [-8.531, 12.875, 23.887]]}, "structure_relaxed_by_DFT": {"cell_angstrom": [[3.874, 4.215, 0.0], [-7.749, 8.43, 0.0], [0.0, 0.0, 29.387]], "elements": ["Ti", "Ti", "Ti", "Ti", "O", "O", "O", "O", "O", "O", "O", "O", "Pb", "Pb", "Pb", "Pb", "O", "O", "O", "O", "Ti", "Ti", "Ti", "Ti", "O", "O", "O", "O", "O", "O", "O", "O", "Pb", "Pb", "Pb", "Pb", "O", "O", "O", "O", "Ti", "Ti", "Ti", "Ti", "O", "O", "O", "O", "O", "O", "O", "O", "Pb", "Pb", "Pb", "Pb", "O", "O", "O", "O", "Os", "Os", "Os", "Os", "Os", "Os", "Os", "Os", "Os", "Os", "Os", "Os", "Os", "Os", "Os", "Os", "Os", "Os", "Os", "Os", "Os", "Os", "Os", "Os", "Os", "Os", "Os", "Os", "Os", "Os", "Os", "Os", "Os", "Os", "Os", "Os", "Os", "Os", "Os", "Os"], "positions_angstrom": [[-1.977, 2.504, 15.086], [-1.902, 6.408, 15.143], [-5.78, 6.177, 15.162], [1.881, 2.484, 15.134], [2.408, 4.958, 15.268], [-2.227, 4.466, 15.197], [-1.646, 8.548, 15.249], [-6.195, 9.147, 15.287], [-0.002, 6.233, 15.186], [-3.845, 6.648, 15.251], [-3.889, 10.951, 15.256], [0.079, 3.133, 15.224], [-3.883, 4.251, 13.084], [-3.921, 8.327, 13.195], [0.075, 0.077, 13.446], [0.04, 4.346, 13.139], [-1.932, 2.623, 13.163], [-1.956, 6.739, 13.197], [-5.773, 6.823, 13.272], [1.916, 2.711, 13.204], [-1.897, 2.247, 11.23], [-1.938, 6.468, 11.24], [-5.858, 6.494, 11.264], [1.96, 2.286, 11.272], [1.934, 4.698, 11.228], [-1.982, 4.696, 11.24], [-1.939, 8.93, 11.312], [-5.752, 8.94, 11.331], [-0.01, 6.819, 11.258], [-3.882, 6.862, 11.295], [-3.856, 11.041, 11.264], [0.007, 2.62, 11.243], [0.0, 8.407, 9.332], [-3.874, 8.407, 9.332], [-3.874, 12.622, 9.332], [0.0, 4.192, 9.332], [-1.937, 2.609, 9.332], [-1.937, 6.824, 9.332], [-5.812, 6.824, 9.332], [1.937, 2.609, 9.332], [-1.937, 2.232, 7.343], [-1.937, 6.447, 7.343], [-5.812, 6.447, 7.343], [1.937, 2.232, 7.343], [1.939, 4.669, 7.339], [-1.935, 4.669, 7.339], [-1.935, 8.884, 7.339], [-5.81, 8.884, 7.339], [0.0, 6.845, 7.377], [-3.874, 6.845, 7.377], [-3.874, 11.06, 7.377], [0.0, 2.63, 7.377], [-0.003, 8.214, 5.5], [-3.878, 8.214, 5.5], [-3.878, 12.429, 5.5], [-0.003, 3.999, 5.5], [-1.937, 2.619, 5.501], [-1.937, 6.834, 5.501], [-5.811, 6.834, 5.501], [1.937, 2.619, 5.501], [0.605, 10.606, 17.354], [-1.254, 8.502, 17.362], [-3.89, 8.894, 17.501], [-1.943, 11.057, 17.555], [-4.589, 11.396, 17.374], [-7.432, 11.809, 17.319], [-2.649, 13.522, 17.386], [-5.388, 13.895, 17.364], [-8.042, 14.43, 17.318], [-6.156, 16.628, 17.309], [-1.577, 6.947, 19.451], [0.333, 9.049, 19.446], [-2.368, 9.473, 19.513], [-0.411, 11.603, 19.539], [-3.167, 12.041, 19.556], [-5.881, 12.43, 19.457], [-5.084, 9.928, 19.482], [-3.918, 14.557, 19.439], [-6.6, 14.988, 19.444], [-8.549, 12.884, 19.426], [0.76, 10.61, 21.614], [-1.177, 8.502, 21.614], [-3.889, 8.924, 21.614], [-1.952, 11.032, 21.614], [-4.664, 11.453, 21.614], [-7.376, 11.874, 21.614], [-2.727, 13.56, 21.614], [-5.439, 13.982, 21.614], [-8.151, 14.404, 21.614], [-6.214, 16.511, 21.614], [-1.565, 6.957, 23.77], [0.372, 9.064, 23.77], [-2.34, 9.486, 23.77], [-0.402, 11.594, 23.77], [-3.114, 12.015, 23.77], [-5.827, 12.436, 23.77], [-5.052, 9.908, 23.77], [-3.889, 14.544, 23.77], [-6.602, 14.966, 23.77], [-8.539, 12.858, 23.77]]}, "run_times": ["search of a film's placings with PET-MAD (100 atoms): 101 s on 16 vCPUs (AMD EPYC).", "r²SCAN+rVV10 relaxation of a slab, 5 runs (40 to 100 atoms): 42 to 283 s each on 16 vCPUs (AMD EPYC, Intel Xeon).", "r²SCAN+rVV10 levels of a slab (100 atoms): 84 s on 16 vCPUs (AMD EPYC)."]}